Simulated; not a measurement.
{"formula": "KFeCr2O8", "space_group": "P-3", "property": "relaxed structure and formation energy", "method": {"name": "r²SCAN+U (U = 2.5 eV on Fe and 1 eV on Cr)", "program": "dft", "known_error": "On oxides and halides with a U in our tests, it missed measured formation enthalpies by 0.03 eV per atom and volumes by 1% on average. Its competing phases and elements may have used any of our builds. Put on one zero, their energies agreed within 0.13 meV per atom in nine of ten, but about one magnetic run in fifty ended in another state."}, "notes": ["A learned potential took the relaxation's first steps, and DFT finished it. No distortion of lower symmetry was looked for, except any that an order of spins or orbitals brings, so the crystal may be unstable against one.", "The hull is built from a list of measured and predicted phases of these elements, in the same method. Most of those were relaxed by a learned potential and then loosely by DFT, which in a few left the potential's cell as it was.", "The energies of the metals with a U, and of O₂, F₂ and Cl₂, each have a shift that is fitted to measured formation enthalpies.", "A label such as O1 counts that element's sites, in the structure's order.", "The formation energy is relative to bcc K, Fe's fitted energy, Cr's fitted energy and O₂'s fitted energy.", "Its gap is called direct or indirect in the zone of the magnetic cell, which is twice as large as the crystal's primitive cell and folds its bands.", "In our tests on oxides, the gap in r²SCAN with a U missed measured ones by 0.5 eV on average, and was about as often too wide as too narrow.", "r²SCAN+U can choose the wrong magnetic order, or give one to a crystal that really has none."], "values": {"formation_energy_eV_per_atom": -1.797, "energy_above_hull_meV_per_atom": 5, "band_gap_eV": 2.29, "gap_is_direct": false, "least_direct_gap_eV": 2.34, "density_g_per_cm3": 3.1, "volume_Å3_per_atom": 14.58, "magnetic_order": "antiferromagnetic", "kind_of_order_is_decided_in_this_method": true, "net_moment_μB_per_formula_unit": 0.0, "dimensions_of_bonding": 3, "is_polar": false, "nearest_neighbours_Å": {"Cr–O": 1.6, "Fe–O": 1.99, "K–O": 2.95}, "neighbours": {"K": "12 O (6 at 2.95 and 6 at 3.05 Å) [distorted KO₁₂ cuboctahedron]", "Fe": "6 O at 1.99 Å [FeO₆ octahedron]", "Cr": "4 O (1 at 1.60 and 3 at 1.65 Å) [CrO₄ tetrahedron]", "O1": "1 Cr at 1.60 Å and 3 K at 3.05 Å", "O2": "1 Cr at 1.65 Å, 1 Fe at 1.99 Å (Cr–O–Fe 145°) and 1 K at 2.95 Å"}, "shortest_distances_of_other_pairs_Å": {"Fe–Cr": 3.48, "K–Cr": 3.61, "K–Fe": 3.68}, "lowest_mixture_of_other_formulas": [{"formula": "Fe2Cr3O12", "space_group": "Pbcn", "share_of_atoms": 0.472, "formation_energy_eV_per_atom": -1.631, "structure_is_from": "the Materials Project"}, {"formula": "K2Cr2O7", "space_group": "C2/c", "share_of_atoms": 0.458, "formation_energy_eV_per_atom": -1.938, "structure_is_from": "the Materials Project"}, {"formula": "Fe2O3", "space_group": "R-3c", "share_of_atoms": 0.069, "formation_energy_eV_per_atom": -1.703, "structure_is_from": "the Materials Project"}], "energy_above_that_mixture_meV_per_atom": -20}, "structure": {"cell": {"a": 5.239, "c": 7.359}, "sites": [["K", "1a", 0, 0, 0], ["Fe", "1b", 0, 0, 0.5], ["Cr", "2d", "1/3", "2/3", 0.2671], ["O", "2d", "1/3", "2/3", 0.0501], ["O", "6g", 0.081, 0.3354, 0.338]], "relaxed_in": "r²SCAN+U (U = 2.5 eV on Fe and 1 eV on Cr)", "before_relaxation": {"source": "a calculated one from the Alexandria database", "space_group": "P-3", "cell": {"a": 5.388, "c": 7.582}, "sites": [["K", "1a", 0, 0, 0], ["Fe", "1b", 0, 0, 0.5], ["Cr", "2d", "1/3", "2/3", 0.2714], ["O", "2d", "1/3", "2/3", 0.0571], ["O", "6g", 0.1, 0.3338, 0.3407]]}}, "notes_on_the_results": {"notes": ["Through its 6 O, Fe shares corners with 6 Cr. Through its 4 O, Cr shares corners with 3 Fe. That count leaves out K.", "The crystal lies 5 meV per atom above another structure of this formula, one from the Materials Project in space group C2/m. That structure has a formation energy of −1.802 eV per atom and 15.3 Å³ per atom, and is listed with 12 atoms in its primitive cell. On its own mesh of k-points, that structure's gap is 1.9 eV in r²SCAN+U (a full calculation may find another magnetic order, and a gap that differs by about 1 eV). The Materials Project or the COD lists a sample in that space group.", "Occupations of the d shells' natural orbitals, out of 1 for each spin, with U = 1 eV on Cr and 2.5 eV on Fe: Fe, majority 0.99 × 3, 0.98 × 2 and minority 0.23 × 2, 0.11, 0.09 × 2; Cr, 0.45, 0.44 × 2, 0.43, 0.41 in both spins."]}, "run_times": {"relaxation_and_ground_state": ["The learned potential PET-OMat, first guess at the structure, which DFT may not use (12 atoms): 9 s on 4 vCPUs (Intel Xeon).", "r²SCAN+U single point, 5 runs (spin-polarised): from 9 s (12 atoms, 36 k-points, light settings) to 28 s (12 atoms, 192 k-points) on 4 vCPUs (Intel Xeon), summing to 80 s.", "r²SCAN+U single point, 3 runs (24 atoms, spin-polarised): from 8 s (18 k-points, light settings) to 34 s (96 k-points) on 16 vCPUs (Intel Xeon), summing to 54 s.", "r²SCAN+U relaxation (12 atoms, 48 k-points, spin-polarised, 8 steps): 14 s on 16 vCPUs (Intel Xeon).", "r²SCAN+U single point, 2 runs (12 atoms): 7 s (36 k-points, light settings) and 40 s (72 k-points, spin-polarised) on 4 vCPUs (Intel Xeon).", "r²SCAN+U single point with band energies, 2 runs (24 atoms, 96 k-points, spin-polarised): 46 s (bands at 116 k-points) and 48 s (bands at 61 k-points) on 16 vCPUs (Intel Xeon).", "Together these used 52 vCPU-minutes."]}}